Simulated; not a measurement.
{"formula": "NiAl", "space_group": "Pm-3m", "property": "the elastic constants, and the bulk, shear and Young's moduli", "method": {"name": "small strains, starting from the crystal as relaxed in rVV10", "program": "VASP 6.6.1", "run_in": "rVV10", "as_run": ["VASP strained the relaxed crystal, in rVV10."], "in_general": "The cell is strained slightly along each independent direction, its atoms are relaxed, and the elastic constants are read from the stresses, in the ground state's own method and magnetic order. The moduli are Hill's means for a dense polycrystal at 0 K. They say how a perfect crystal gives at first, and nothing of when it yields or breaks. Our DFT code, VASP or ABINIT gives the forces and stresses, and our own scripts fit the constants to them. Outside our DFT code they also relax the atoms, and they correct VASP's stress for its cutoff."}, "notes": ["VASP strained the relaxed crystal, in rVV10."], "caution": "Some of these results are doubtful; see the notes after them.", "structure": {"cell": {"a": 2.9}, "sites": [["Ni", "1a", 0, 0, 0], ["Al", "1b", 0.5, 0.5, 0.5]], "relaxed_in": "rVV10", "starting_structure": "a measured one from the Crystallography Open Database"}, "values": {"bulk_modulus_in_GPa": 161, "shear_modulus_in_GPa": 72, "Young's_modulus_in_GPa": 188}, "notes_on_the_results": {"notes": ["Elastic constants in GPa (atoms relaxed under strains of about 2%): C₁₁ = 208, C₁₂ = 138, C₄₄ = 116.", "A polycrystal, by Hill's mean: bulk modulus 161 GPa, shear modulus 72.0 GPa, Young's modulus 188 GPa, Poisson's ratio 0.31. The crystal is so anisotropic that the mean is only a rough guide, since Reuss's and Voigt's bounds put the shear modulus between 60.3 and 83.8 GPa."]}, "run_times": {"this_calculation": ["The learned potential PET-OMat, finite-difference Hessian to precondition DFT's relaxation, 2 runs (2 atoms): 1 s each on 4 vCPUs (Intel Xeon).", "VASP, rVV10 relaxation in a fixed cell for the elastic constants, 2 runs (2 atoms, 28×28×28 k-mesh, 1 step): 2.7 to 5.0 min each on 16 vCPUs.", "Together these used 2.0 vCPU-hours."]}}